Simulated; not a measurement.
{"formula": "KAg2Br3", "space_group": "Pmmn", "property": "relaxed structure and formation energy", "method": {"name": "r²SCAN+rVV10", "program": "dft"}, "notes": ["A learned potential took the relaxation's first steps, and DFT finished it. No distortion of lower symmetry was looked for, except any that an order of spins or orbitals brings, so the crystal may be unstable against one.", "The hull is built from a list of measured and predicted phases of these elements, in the same method. Most of those were relaxed by a learned potential and then loosely by DFT, which in a few left the potential's cell as it was.", "In our tests the cohesive energies of 22 transition metals missed by 0.4 eV per atom on average, and a compound carries its elements' errors in proportion.", "A label such as Br1 counts that element's sites, in the structure's order.", "The formation energy is relative to bcc K, fcc Ag and solid Br₂.", "Our list of phases has no other structure of this formula, so none was compared.", "r²SCAN+rVV10 puts Cu's and Ag's filled d levels too high, so such a compound's gap is typically 1 to 2 eV too narrow, and can close."], "values": {"formation_energy_eV_per_atom": -0.917, "energy_above_hull_meV_per_atom": 33, "cohesive_energy_eV_per_atom": 2.87, "band_gap_eV": 2.08, "gap_is_direct": false, "least_direct_gap_eV": 2.54, "density_g_per_cm3": 4.88, "volume_Å3_per_atom": 28.02, "magnetic_order": "none", "dimensions_of_bonding": 3, "is_polar": false, "nearest_neighbours_Å": {"Ag–Br": 2.66, "K–Br": 3.16}, "neighbours": {"K": "6 Br (2 at 3.16, 2 at 3.20 and 2 at 3.31 Å) [KBr₆ octahedron, angles 79 to 101°]", "Ag": "5 Br at 2.66 to 3.03 Å", "Br1": "2 Ag at 2.66 Å (119° apart) and 2 K at 3.16 Å", "Br2": "4 Ag (1 at 2.67, 1 at 2.85 and 2 at 3.03 Å) and 2 K at 3.20 and 3.31 Å"}, "lowest_mixture_of_other_formulas": [{"formula": "AgBr", "space_group": "Fm-3m", "share_of_atoms": 0.667, "formation_energy_eV_per_atom": -0.436, "structure_is_from": "the Materials Project"}, {"formula": "KBr", "space_group": "Fm-3m", "share_of_atoms": 0.333, "formation_energy_eV_per_atom": -1.979, "structure_is_from": "the Materials Project"}], "energy_above_that_mixture_meV_per_atom": 33}, "structure": {"origin_choice": 2, "cell": {"a": 6.058, "b": 12.872, "c": 4.313}, "sites": [["K", "2a", 0.25, 0.25, 0.241], ["Ag", "4e", 0.25, 0.5726, 0.2325], ["Br", "2b", 0.25, 0.75, 0.5475], ["Br", "4e", 0.25, 0.0606, 0.7592]], "relaxed_in": "r²SCAN+rVV10", "before_relaxation": {"source": "a calculated one from the Alexandria database", "space_group": "Pmmn", "origin_choice": 2, "cell": {"a": 6.15, "b": 13.266, "c": 4.501}, "sites": [["K", "2a", 0.25, 0.25, 0.2491], ["Ag", "4e", 0.25, 0.5646, 0.2479], ["Br", "2b", 0.25, 0.75, 0.4822], ["Br", "4e", 0.25, 0.0577, 0.7691]]}}, "notes_on_the_results": {"notes": ["Through its 5 Br, Ag shares edges with 4 Ag, and corners with 5 Ag (Ag–Br–Ag 103 to 174°). That count leaves out K.", "No moments survive from a start with parallel spins.", "The band gap is indirect, from the zone-boundary point k = (0.5, 0.5, 0.5) to Γ. The least direct gap lies at Γ. Here k is in the reciprocal axes of the conventional cell."], "on_the_method": {"known_error": "On compounds with a large volume per atom in our tests, it missed measured formation enthalpies by 0.06 eV per atom and volumes by 1.7% on average. Its competing phases and elements may have used any of our builds. Put on one zero, their energies agreed within 0.13 meV per atom in nine of ten, but about one magnetic run in fifty ended in another state."}}, "run_times": {"relaxation_and_ground_state": ["The learned potential PET-MAD, first guess at the structure, which DFT may not use (12 atoms): 14 s on 4 vCPUs (Intel Xeon).", "r²SCAN+rVV10 single point, 2 runs (12 atoms): 13 s (24 k-points, spin-polarised) and 17 s (120 k-points) on 4 vCPUs (Intel Xeon).", "r²SCAN+rVV10 relaxation (12 atoms, 24 k-points, 8 steps): 16 s on 4 vCPUs (Intel Xeon).", "r²SCAN+rVV10 single point with band energies (12 atoms, 30 k-points, bands at 73 k-points): 8 s on 16 vCPUs (Intel Xeon).", "r²SCAN+rVV10 single point with band energies, 4 runs (12 atoms, 30 k-points): from 11 s (bands at 8 k-points) to 16 s (bands at 11 k-points) on 4 vCPUs (Intel Xeon), summing to 56 s.", "Together these used 9.9 vCPU-minutes."]}}